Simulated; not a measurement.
{"material": "amorphous Si₅₁Ca₃₁P₁₈ oxide", "nominal_atomic_percent": {"Ca": 11.15, "O": 64.03, "P": 6.47, "Si": 18.35}, "how_its_cells_were_made": "The learned potential PET-MAD-S 1.6 cooled 6 melts of about 99 atoms (starting temperature 3600 to 4200 K) at 78 to 93 K/ps, with its pressure corrected to DFT's, to 45% of their starting temperature, and then to 300 K in a few ps. VASP, in r²SCAN+rVV10 without spin, then relaxed each glass's atoms and volume at 0 K. Springs kept the hot anions from pairing. So fast a quench leaves more disorder than a real glass has, and the composition may really crystallise or unmix.", "cell": "Number 1 of 6. One cell's values scatter about the glass's.", "atoms_in_the_cell": {"Ca": 11, "O": 62, "P": 6, "Si": 18}, "structure": {"method": "A learned potential's quench, last relaxed in r²SCAN+rVV10 by our DFT code.", "cubic_cell_side_angstrom": 11.052, "positions_angstrom": {"Ca": [[8.22, 7.89, 8.78], [6.82, 2.29, 9.29], [9.83, 6.21, 5.28], [2.93, 4.3, 0.8], [6.09, 7.89, 5.82], [4.32, 7.97, 10.6], [8.56, 6.61, 1.52], [6.73, 0.3, 6.18], [0.53, 10.33, 3.84], [6.68, 9.65, 1.39], [2.77, 7.26, 2.92]], "O": [[10.73, 3.57, 2.38], [0.24, 1.13, 2.6], [10.93, 2.05, 8.45], [5.85, 0.96, 2.17], [4.32, 0.61, 4.2], [7.48, 2.37, 5.31], [6.92, 9.77, 4.54], [7.85, 4.02, 7.74], [5.97, 0.48, 8.49], [0.41, 8.12, 0.59], [5.71, 4.34, 8.63], [8.14, 8.55, 2.69], [4.04, 10.63, 6.5], [1.85, 10.25, 8.14], [0.34, 8.71, 6.74], [4.34, 9.36, 8.66], [10.23, 10.84, 7.51], [3.48, 4.02, 9.68], [3.9, 2.73, 2.67], [6.05, 6.86, 1.41], [1.37, 7.72, 4.58], [5.6, 3.73, 4.46], [0.94, 6.81, 9.44], [6.74, 6.27, 7.24], [3.73, 4.64, 7.23], [1.76, 5.23, 2.67], [3.35, 0.41, 1.66], [8.22, 4.52, 5.18], [0.18, 5.54, 0.63], [10.16, 6.0, 3.02], [10.68, 9.18, 9.3], [5.23, 7.06, 3.85], [9.46, 9.91, 4.38], [1.56, 2.64, 0.98], [3.12, 4.24, 4.78], [0.21, 4.55, 8.55], [6.36, 9.33, 10.19], [3.79, 2.12, 6.21], [10.09, 3.49, 6.39], [4.52, 5.16, 2.54], [2.12, 9.44, 2.44], [7.02, 5.34, 3.11], [2.94, 8.27, 6.72], [4.28, 6.37, 8.96], [6.77, 9.29, 7.54], [10.25, 2.06, 0.51], [8.26, 7.77, 5.07], [1.82, 0.38, 5.26], [9.78, 6.62, 7.74], [7.57, 5.76, 9.56], [8.94, 0.81, 9.71], [2.62, 6.65, 0.48], [8.92, 8.17, 10.94], [7.62, 2.86, 2.8], [1.13, 6.28, 6.82], [6.6, 2.77, 0.32], [4.45, 9.17, 1.67], [1.54, 3.24, 6.7], [8.48, 1.73, 7.38], [2.75, 9.7, 11.01], [8.07, 0.71, 1.16], [10.23, 10.42, 0.52]], "P": [[7.02, 5.24, 8.28], [5.78, 6.19, 2.74], [0.28, 2.3, 1.67], [8.25, 9.03, 4.16], [4.18, 4.91, 8.71], [3.11, 9.91, 1.39]], "Si": [[9.41, 0.72, 0.24], [7.04, 1.96, 1.59], [4.24, 3.96, 3.67], [1.51, 7.73, 6.14], [3.32, 0.69, 5.51], [0.18, 6.13, 8.18], [8.46, 3.22, 6.35], [3.03, 3.54, 6.25], [1.09, 6.77, 0.01], [4.33, 1.15, 2.69], [0.19, 3.33, 7.53], [5.92, 9.96, 8.77], [7.22, 3.7, 4.15], [0.23, 5.13, 2.27], [10.31, 8.96, 10.88], [3.24, 9.66, 7.53], [9.66, 1.08, 8.26], [0.3, 9.76, 7.95]]}}, "density": {"method": "The volume that VASP's r²SCAN+rVV10 gave after the learned potential's quench.", "known_error": "It was 4% from the measured density (root mean square) in 45 oxide glasses and dense films.", "g_per_cm3": 2.61}, "thermal_conductivity": {"method": "Calculated by the harmonic theory of Allen and Feldman, in r²SCAN+rVV10 without spin, by our plane-wave PAW DFT code. That relaxed the cell's atoms again at its volume, to 0.003 eV/Å, and found its force constants by perturbation theory, at 500 eV and Γ. They were interpolated to 4×4×4 wavevectors, with the long-ranged forces of the Born charges. A mode's diffusivity sums its couplings to the others by the heat flux, and we gave that sum's delta function a Gaussian's standard deviation of 1.4 meV, which is four spacings of the lower half of the modes. The modes have Bose–Einstein statistics, and the structure is frozen at every temperature. Anharmonicity, the long free paths of sound waves, any electrons' heat and a film's interfaces are left out.", "known_error": "It usually reads low, and it failed its check on films. For about 55 bulk oxide glasses at room temperature, it gave a median 0.8 of the measured value, and 0.65 to 1.1 for eight in ten. About a quarter of those were measured as diffusivities, which we multiplied by our own heat capacities. For 19 oxide and nitride films the median was 0.8 too, but that range was 0.5 to 1.6, and it predicted the changes between one laboratory's films no better than assuming none. In–Zn and In–Ga–Zn oxides read 0.45 to 0.75, and no oxide of Hf or Zr could be checked. Other temperatures are nearly unchecked, and the cold values can be much lower still, as Si₃N₄'s was at 100 K.", "at_300_k_w_per_m_k": 0.771, "along_x_y_and_z_at_300_k_w_per_m_k": [0.757, 0.814, 0.743], "by_temperature_w_per_m_k": {"100 K": 0.44, "150 K": 0.577, "200 K": 0.665, "250 K": 0.726, "300 K": 0.771, "400 K": 0.833, "500 K": 0.872, "600 K": 0.898}}, "dielectric_response": {"method": "Perturbation theory in r²SCAN+rVV10 by our DFT code, on a shifted 2×2×2 mesh, with the ions' part from the harmonic modes at Γ. One soft mode can dominate that part in a cell.", "known_error": "These weren't themselves checked against measurements. In 356 oxide cells both constants were a median 2% above those of a method in VASP, whose static constant erred by about 25% against measured oxides. That one was 1.6 to 1.8 times too high for five of nine films with much La or Zr, and only 0.4 to 0.6 of the four highest measured constants, those of Nb₂O₅, SrTa₂O₆, LaLuO₃ and a bismuth borate.", "electronic_dielectric_constant": 2.45, "static_dielectric_constant": 6.78, "mean_born_charges_e": {"Ca": 2.38, "O": -1.67, "P": 3.33, "Si": 3.19}}, "run_times": ["r²SCAN+rVV10 relaxation, perturbation theory with a field and Allen–Feldman sums in our DFT code (97 atoms): 399 s on 16 vCPUs (AMD EPYC)."]}